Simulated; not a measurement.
{"material": "amorphous Al₀.₉Si₀.₁O₀.₉₄N₀.₄ on 4H-SiC", "family": "amorphous insulators on GaN and silicon carbide", "design": {"channel": "4H-SiC", "host": "Al", "guest": "Si", "share": 0.1, "nitrogen": 0.3}, "what": "band alignment of amorphous Al₀.₉Si₀.₁O₀.₉₄N₀.₄ on 4H-SiC(0001)", "method": "The line-up is the mean of 10 stacks in r²SCAN, and the insulator's edges are the median of 6 vibrating cells in dielectric-dependent PBE0. All were quenched with the learned potential PET-MAD. The channel's edges are HSE06's, with spin–orbit coupling. The code is our DFT code, but for the channel's lattice and spin–orbit shift and the permittivity, which are VASP's. The interfaces are abrupt, with no interlayer. A stack has a gap if r²SCAN gives it over 0.3 eV at its one k-point. The others are averaged in, and the barriers are unsound if they are the majority. VASP is version 6.6.1, in our patched build r9 for the channel, and our patched build r10 for the permittivity. Stacks and cells of the glass are tested by their structures, with limits of our own, and those that fail are left out of the means. A stack fails if no chain of bonds leads through its insulator, if it holds a molecule of N₂, or if it partly crystallised. A cell of the glass fails for either of the last two reasons, and also counts as partly crystallised if neighbouring cations' bond-order vectors q₆ overlap by over 0.5 on average. One with a bond between two anions is also run in r²SCAN on 2×2×2 k-points, and fails unless it has a gap of at least 0.5 eV there. Any that fail several tests are counted under only one. The method's own check against measurements was made without these tests. PET-MAD gives forces in two ways, as the gradient of its energy and by a quicker direct prediction, which needn't agree with it. The glass alone was quenched with the gradient. The stacks, and the glasses in the method's own check against measurements, were quenched with the direct forces. On average, the middles of the stacks' films are 95% as dense as the glass. The optical permittivity is from r²SCAN in VASP.", "check_against_measurements": {"summary": "Barriers for holes were compared with 18 photoemission values from three groups, mostly of simple oxides on GaN. A change of insulator within one group's values was 0.63 eV off, against 1.03 eV for predicting no change, but among the metal oxides alone it was hardly better than predicting no change. Barriers for electrons failed the same check (1.6 eV off, no better than no change), and oxynitrides, the interface's own dipole and the other properties are unchecked.", "properties": {"barrier for holes": {"bar": "missed, with an error in a change of 0.63 eV, where 0.5 was allowed and predicting no change gives 1.03", "least_change_taken_as_resolved": "0.65 eV"}}, "failed": {"barrier for electrons": "an error in a change of 1.63 eV, against a bar of 0.50 and 1.60 for predicting no change"}}, "known_limit": "Against 12 measured cases on GaN and SiC, ten of this method's conduction edges were within about 0.8 eV, as often high as low. MgO's was about 3 eV too low, and that of an oxide of Al and Ti 1.5 eV too high. So a change in the barrier for electrons between insulators was no better than predicting none.", "caveats": ["By our own rule, a cell is partly crystallised if its cations' strongest Bragg peak is over half a perfect crystal's. Glassy ones have 0.15 to 0.4 of it, and some lie between.", "The hybrid's gaps of these glasses can miss those of real films by about 2 eV either way. Silica's is 9.9 eV against a measured 8.9 (Afanas'ev and Stesmans, 2000), and MgO's barriers on GaN are 2.3 eV for holes and 0.1 for electrons, against a measured 1.2 and 2.8 (Supardan and colleagues, 2019)."], "against_photoemission": "This very pair wasn't compared. In the check's Al₂O₃ on 4H-SiC, the insulator's conduction edge over the channel's valence edge is 0.82 eV below one group's measured value, and the barrier for holes is 0.71 eV above one group's measured value. Nitrogen moves the valence edge, and this design may miss by another amount.", "percent_of_stacks_with_a_gap": 100.0, "channel_gap_ev": 3.137, "values": {"electron_barrier_ev": 0.859, "hole_barrier_ev": 1.553, "insulator_gap_ev": 5.549, "density_g_cm3": 2.98, "optical_permittivity": 3.144}, "standard_errors_of_sampling": {"electron_barrier_ev": 0.121, "hole_barrier_ev": 0.124, "insulator_gap_ev": 0.065, "density_g_cm3": 0.024, "optical_permittivity": 0.02}, "tests_of_the_structures": {"stacks": {"calculated": 10, "passed": 10}, "cells_of_the_glass": {"calculated": 6, "passed": 6}}, "definitions": "The barrier for holes is the channel's valence edge less the insulator's, and that for electrons is the insulator's conduction edge less the channel's. By our own rule, the glass's valence edge passes over one filled level for every 20 anions, which in oxides usually puts it 0.2 to 0.7 eV under the highest, and with nitrogen can put it further. Its conduction edge passes over up to as many empty levels that are spread over fewer than ten atoms.", "run_times": ["r²SCAN and HSE06 on the channel's crystal in our DFT code (8 atoms): 8 s on 16 vCPUs (Intel Xeon).", "melt and quench of the insulator on the channel with PET-MAD, 10 runs (298 atoms): 818 to 1,655 s each on 16 vCPUs (AMD EPYC, Intel Xeon).", "r²SCAN relaxation of the stack in our DFT code, 10 runs (394 atoms): 141 to 521 s each on 16 vCPUs (AMD EPYC, Intel Xeon).", "melt, quench and vibrations of the glass with PET-MAD, on its energy's gradient, 6 runs (129 atoms): 3,103 to 5,280 s each on 4 vCPUs (AMD EPYC, Intel Xeon).", "r²SCAN relaxation of the glass in our DFT code, 6 runs (129 atoms): 105 to 243 s each on 16 vCPUs (AMD EPYC).", "levels of the glass in our DFT code, once with HSE06 and twice with dielectric-dependent PBE0, 6 runs (129 atoms): 120 to 178 s each on 16 vCPUs (AMD EPYC)."]}